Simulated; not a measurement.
{"formula": "SnPO3F", "space_group": "P2_1/c", "property": "vacancy", "of": {"defect": "F vacancy", "charge": 0}, "method": {"name": "r²SCAN+rVV10 supercell, relaxed in a fixed cell", "program": "dft", "known_error": "In 25 pure metals the vacancy's energy was 0.3 eV from the measured one on average and up to 1.1 eV off, and five vacancies other than O's in compounds with a gap were 0.2 to 1.1 eV too low; no alloy or metallic compound was checked, and of magnetic compounds only two oxides, whose O vacancies were 0.3 and 0.9 eV too high."}, "notes": ["It is in a supercell of 96 atoms that repeats every 10.3 Å.", "In the compound the chemical potential of F is at most its element's, and wherever it is lower, the vacancy costs less by as much.", "Only the neutral defect was calculated, though in a crystal with a gap a charged one may cost less.", "The values leave out spin–orbit coupling.", "The remaining notes are on the crystal's structure and ground state.", "The gap in r²SCAN+rVV10 is typically 20 to 30% too narrow, by our tests."], "structure": {"cell": {"a": 4.623, "b": 12.443, "c": 6.099, "beta": 98.1}, "sites": [["Sn", "4e", 0.0289, 0.1249, 0.2655], ["P", "4e", 0.4029, 0.6483, 0.8419], ["O", "4e", 0.2132, 0.7302, 0.7071], ["O", "4e", 0.2401, 0.5752, 0.9829], ["O", "4e", 0.3138, 0.1948, 0.5387], ["F", "4e", 0.4998, 0.5718, 0.6614]], "relaxed_in": "r²SCAN+rVV10", "starting_structure": "a calculated one from the Materials Project"}, "values": {"formation_energy_with_its_atom_put_in_its_element_eV": 5.4, "the_same_with_no_atom_moved_eV": 5.47, "element_as": "F₂ molecules", "change_of_net_moment_muB": 1.0}, "ground_state": {"method": "r²SCAN+rVV10", "program": "dft", "energy_above_hull_meV_per_atom": 0, "magnetic_order": "none"}, "notes_on_the_results": {"notes": ["Relaxing moves the nearest atom, P, by 0.09 Å inwards.", "The crystal's gap in r²SCAN+rVV10 is 3.68 eV, and the vacancy leaves 1.0 electrons in it, about 0.6 eV above the valence band, and 1.0 empty states in it, about 2.6 eV above the valence band.", "A learned potential (PET-OMat) gave DFT its first guess, and found no other low minimum by pushing the atoms around this vacancy."]}, "run_times": {"this_property": ["The learned potential PET-OMat, relaxations of a supercell with a vacancy (95 atoms, 1 defect position): 99 s on 16 vCPUs (AMD EPYC).", "r²SCAN+rVV10 relaxation in a fixed cell, 3 runs (6 k-points): from 39 s (96 atoms, 6 steps) to 71 s (95 atoms, spin-polarised, 5 steps) on 16 vCPUs (AMD EPYC), summing to 2.5 min.", "r²SCAN+rVV10 single point, 5 runs: from 10 s (24 atoms, 64 k-points) to 1.7 min (95 atoms, 16 k-points, spin-polarised) on 16 vCPUs (AMD EPYC), summing to 4.0 min.", "r²SCAN+rVV10 single point (24 atoms, 24 k-points): 16 s on 4 vCPUs (AMD EPYC).", "Together these used 2.2 vCPU-hours.", "Its runs, timed or not, include those on the perfect crystal, but not any shared ones behind its element's energy."]}}